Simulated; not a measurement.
{"material": "amorphous Ge₁₂Te₈₈", "family": "selector and phase-change alloys", "design": {"base": "Te", "second": "Ge", "second_percent": 12, "third": null, "third_percent": 0, "fourth": null, "fourth_percent": 0}, "nominal_atomic_percent": {"Ge": 12.0, "Te": 88.0}, "method": "A learned potential (a NEP) cooled 6 melts of about 100 atoms (starting temperature 1200 K) at 0.7 K/ps, under 0.3 GPa, and another, PET-MAD, annealed them. r²SCAN+rVV10 then relaxed each glass's atoms and volume at 0 K. The melts were cooled under a load, which was chosen to bring six trial glasses near their measured densities. So fast a quench leaves more disorder than a real glass has, and the composition may really crystallise or unmix. The cells were relaxed in r²SCAN+rVV10 at one k-point, without spin, first by VASP and then more tightly by our DFT code, which moved a cell's atoms by up to 1.04 Å. The density, the neighbours, the spectrum and HSE06's levels are our DFT code's, of the cells as it left them. The moduli, the formation energy and any dielectric constant are VASP's, of the cells as VASP had left them. A cell counts as relaxed if no force is over 0.15 eV/Å. A learned potential proposes how the ions follow a strain or a field, and directions in which it slides are pinned. That can leave one cell's modulus a fifth too high. The moduli are Voigt's averages, an upper bound. Neighbours are counted within 0.4 Å of the sum of their covalent radii but not across four-membered rings, and their means are over the atoms. The mean bond length averages each kind of bond's median. The formation energy is from the elements' crystals and molecules, whose runs had their own cutoff and k-meshes, with no correction. The electrons' responses are plain r²SCAN's. The spectrum is our DFT code's, of independent electrons on a 2×2×2 mesh, with the empty bands raised by HSE06's shift. Tauc's line is fitted where α is 100,000 to 400,000 per cm. The index is at 1550 nm, from that spectrum alone. The index leaves out the defects' absorption, below the Tauc gap or under 0.25 eV in r²SCAN. A nearly gapless cell's index can be a fifth from the others'. The gap between a cell's HSE06 levels is left out where its gap at Γ in r²SCAN+rVV10 is under 0.25 eV, as such a cell may have a lower state with spin.", "check_against_measurements": {"summary": "Against measurements on chalcogenide films and glasses, this method's mean error, and its root-mean-square error in a change, were: density 3% low and 4% (32 cases, and 1 with no value); Young's modulus 14% low and 20% (32 cases); index 7% high and 11% (18 cases); dielectric constant κ 4% high and 24% (8 cases, and 2 with no value); Tauc gap 22% low and 29% (27 cases). Over amorphous materials of all sorts, they were 1% high and 2% for 50 bond lengths, and 1% high and 13% for 53 coordination numbers. Between like materials the Tauc gap did no better than predicting no change. There were too few cases to judge dielectric constant κ. No formation energy or thermal conductivity was compared. The check didn't have our DFT code's relaxation, spectra and levels, so the errors with those are untested.", "properties": {"density": {"bar": "met", "least_change_taken_as_resolved": "10%"}, "Young's modulus": {"bar": "missed, with an error in a change of 20%, against a bar of 13% and 44% for predicting no change", "least_change_taken_as_resolved": "22%"}, "refractive index": {"bar": "missed, with an error in a change of 11%, against a bar of 3.5% and 22% for predicting no change", "least_change_taken_as_resolved": "13%"}, "mean bond length": {"bar": "missed, with an error in a change of 2.7% among films, against a bar of 2% and 22% for predicting no change", "least_change_taken_as_resolved": "4%"}, "mean coordination number": {"bar": "missed, with an error in a change of 13% (15% among films), against a bar of 10% and 69% for predicting no change", "least_change_taken_as_resolved": "17%"}}, "failed": {"Tauc gap, between like materials": "an error in a change of 29%, against a bar of 9% and 24% for predicting no change"}}, "density_g_per_cm3": {"mean": 5.613, "standard_error": 0.026, "cells": 6}, "youngs_modulus_gpa": null, "refractive_index": null, "tauc_gap_ev": {"mean": 0.583, "standard_error": 0.039, "cells": 6}, "mean_coordination": {"mean": 2.407, "standard_error": 0.018, "cells": 6}, "mean_bond_length_angstrom": {"mean": 2.761, "standard_error": 0.004, "cells": 6}, "formation_energy_ev_per_atom": {"mean": 0.101, "standard_error": 0.003, "cells": 6}, "reuss_lower_bound_on_youngs_modulus_gpa": null, "neighbours": {"Ge": {"Ge": {"number": 0.056, "median_distance_angstrom": 2.59}, "Te": {"number": 3.708, "median_distance_angstrom": 2.639}}, "Te": {"Ge": {"number": 0.506, "median_distance_angstrom": 2.639}, "Te": {"number": 1.716, "median_distance_angstrom": 2.834}}}, "spectrum": {"note": "Near and below the gap it includes the defect states that so fast a quench leaves. There one cell's transition can dominate, and so coarse a mesh can exaggerate it. Points that those lowest transitions dominate are left out.", "photon_energy_ev": [0.1, 1.1, 1.6, 2.1, 2.6, 3.1, 3.6], "epsilon_2": [0.0, 10.039, 17.433, 20.087, 19.0, 15.102, 11.297]}, "each_cells_hse06_gap_between_levels_at_gamma_ev": null, "hse06_shift_of_the_spectrum_ev": 0.274, "each_cells_refractive_index": null, "notes_on_the_results": {"why_null": "Values of youngs_modulus_gpa, reuss_lower_bound_on_youngs_modulus_gpa, refractive_index, each_cells_hse06_gap_between_levels_at_gamma_ev and each_cells_refractive_index that aren't known to be sound are left out.", "remarks": ["Cell 1 gave no response to a field. As VASP had left it, its gap in r²SCAN is under 0.25 eV, which is too narrow for a finite field.", "Cell 2 gave no response to a field. As VASP had left it, its gap in r²SCAN is under 0.25 eV, which is too narrow for a finite field.", "Cell 3 gave no response to a field. As VASP had left it, its gap in r²SCAN is under 0.25 eV, which is too narrow for a finite field.", "Cell 4 gave no response to a field. As VASP had left it, its gap in r²SCAN is under 0.25 eV, which is too narrow for a finite field.", "HSE06's highest filled and lowest empty levels at Γ may be a defect's.", "HSE06's shift is how much further apart it puts the six levels on each side of the gap, on average, than r²SCAN does.", "Tauc's line is fitted to the cells' mean r²SCAN spectrum of independent electrons, raised by HSE06's shift, where α is 100,000 to 400,000 cm⁻¹.", "The cells that have a spectrum have a mean density of 5.613 g/cm³."]}, "run_times": ["melt and quench on a learned NEP in LAMMPS, and an anneal on PET-MAD-S 1.6, 6 runs (100 atoms): 767 to 1,042 s each on 4 vCPUs (AMD EPYC, Intel Xeon).", "r²SCAN+rVV10 relaxation in our DFT code, 6 runs (100 atoms): 107 to 411 s each on 8 vCPUs (AMD EPYC, Intel Xeon).", "r²SCAN optical spectrum and HSE06 levels in our DFT code, 6 runs (100 atoms): 332 to 898 s each on 16 vCPUs (Intel Xeon)."]}